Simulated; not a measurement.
{"material": "amorphous Hf₆₃Ta₃₇ oxide", "family": "amorphous high-κ oxides", "design": {"base": "Hf", "second": "Ta", "second_percent": 37, "third": null, "third_percent": 0, "fourth": null, "fourth_percent": 0, "nitrogen": 0}, "nominal_atomic_percent": {"Hf": 19.78, "O": 68.6, "Ta": 11.62}, "method": "One cell of this glass, which learned potentials quenched from the melt and DFT then relaxed. One cell's values scatter about the glass's. Springs kept the hot anions from pairing. So fast a quench leaves more disorder than a real glass has, and the composition may really crystallise or unmix. VASP then calculated the cells in r²SCAN+rVV10 at one k-point, without spin. A cell counts as relaxed if no force is over 0.15 eV/Å. A learned potential proposes how the ions follow a strain or a field, and directions in which it slides are pinned. That can leave one cell's modulus a fifth too high. The moduli are Voigt's averages, an upper bound. Neighbours are counted within 1.32 times the cation's usual distance to its three nearest anions, and their means are over the cations. The mean bond length averages each kind of bond's median. The formation energy is from the elements' crystals and molecules, whose runs had their own cutoff and k-meshes, with no correction. The electrons' responses are plain r²SCAN's. The spectrum is of independent electrons on a finer mesh, with the empty bands raised by HSE06's shift. Tauc's line is fitted where α is 30,000 to 200,000 per cm, and no gap is given where it ends well below the cells' lowest transitions. The index is at 633 nm, from ε∞ in a finite field, with that spectrum's dispersion.", "check_against_measurements": {"summary": "Against measurements on dense films and bulk glasses of oxides and oxynitrides, this method's mean error, and its root-mean-square error in a change, were: density 1% low and 5% (45 cases); Young's modulus 18% low and 21% (29 cases); index 1% high and 3% (34 cases); dielectric constant κ 3% low and 37% (76 cases); Tauc gap 13% low and 23% (31 cases, and 1 with no value). Over amorphous materials of all sorts, they were 1% high and 2% for 50 bond lengths, and 1% high and 13% for 53 coordination numbers. No formation energy or thermal conductivity was compared.", "properties": {"density": {"bar": "met", "least_change_taken_as_resolved": "12%"}, "Young's modulus": {"bar": "missed, with an error in a change of 21% (23% among films), against a bar of 11% and 64% for predicting no change", "least_change_taken_as_resolved": "26%"}, "refractive index": {"bar": "missed, with an error in a change of 4.1% among films, against a bar of 3.5% and 19% for predicting no change", "least_change_taken_as_resolved": "7%"}, "dielectric constant κ": {"bar": "missed, with an error in a change of 37% (45% among films), against a bar of 15% and 90% for predicting no change", "least_change_taken_as_resolved": "57%"}, "Tauc gap": {"bar": "missed, with an error in a change of 23%, against a bar of 9% and 39% for predicting no change", "least_change_taken_as_resolved": "26%"}, "mean bond length": {"bar": "missed, with an error in a change of 2.7% among films, against a bar of 2% and 22% for predicting no change", "least_change_taken_as_resolved": "4%"}, "mean coordination number": {"bar": "missed, with an error in a change of 13% (15% among films), against a bar of 10% and 69% for predicting no change", "least_change_taken_as_resolved": "17%"}}}, "atoms_in_the_cell": {"Hf": 20, "O": 70, "Ta": 12}, "density_g_per_cm3": 8.905, "youngs_modulus_gpa": 138.034, "mean_coordination": 6.25, "mean_bond_length_angstrom": 2.067, "formation_energy_ev_per_atom": -3.439, "bulk_modulus_gpa": 114.435, "shear_modulus_gpa": 53.132, "failures": [], "structure_from_the_learned_potential": {"cubic_cell_side_angstrom": 10.903, "positions_angstrom": {"Hf": [[8.694, 3.679, 1.882], [10.589, 2.641, 9.933], [0.186, 8.226, 1.107], [3.518, 9.434, 6.945], [2.568, 3.679, 9.56], [5.901, 5.189, 4.633], [2.857, 6.786, 3.282], [0.466, 6.859, 5.601], [5.247, 0.991, 1.337], [8.842, 8.756, 9.486], [1.734, 1.498, 1.665], [9.848, 5.458, 8.222], [3.292, 0.476, 9.459], [5.265, 3.393, 7.593], [4.204, 1.85, 4.445], [6.446, 10.81, 8.825], [1.035, 8.304, 8.725], [3.405, 6.175, 6.886], [8.877, 3.579, 4.989], [6.332, 6.859, 8.233]], "O": [[6.648, 2.207, 8.786], [7.194, 0.457, 1.676], [4.075, 9.363, 9.915], [1.59, 1.848, 9.49], [7.085, 3.966, 5.722], [10.758, 2.861, 5.636], [10.459, 7.562, 10.032], [3.769, 5.832, 4.88], [3.121, 10.271, 5.229], [6.361, 4.759, 8.992], [4.635, 7.811, 7.27], [7.859, 0.086, 7.468], [1.108, 6.524, 1.694], [6.896, 9.515, 3.646], [6.594, 7.916, 1.264], [6.853, 8.813, 8.925], [6.821, 7.09, 3.819], [1.525, 8.092, 4.24], [2.278, 0.768, 3.483], [8.925, 3.86, 9.213], [8.318, 6.714, 8.81], [9.237, 7.104, 1.889], [8.284, 2.314, 3.247], [9.66, 7.53, 4.768], [5.488, 5.635, 2.321], [0.203, 10.61, 5.51], [9.606, 5.094, 6.304], [1.683, 8.645, 10.729], [8.128, 10.759, 10.09], [2.888, 4.936, 2.328], [2.112, 10.058, 8.276], [4.263, 8.107, 4.008], [3.915, 4.464, 10.863], [1.626, 3.34, 0.669], [5.137, 6.87, 9.862], [6.061, 3.009, 0.818], [1.364, 3.066, 3.165], [5.332, 0.585, 10.355], [8.641, 1.531, 5.485], [10.099, 1.535, 8.203], [2.709, 2.736, 5.554], [4.657, 10.173, 2.146], [10.096, 4.251, 3.241], [0.573, 4.305, 9.07], [2.05, 7.885, 6.699], [9.519, 9.412, 0.51], [7.268, 7.67, 6.465], [3.783, 7.629, 1.551], [0.843, 9.731, 2.398], [4.671, 10.806, 7.82], [5.107, 2.115, 6.168], [3.988, 2.341, 8.915], [8.612, 2.297, 0.236], [1.529, 5.226, 6.384], [1.134, 5.547, 4.01], [3.516, 4.504, 7.966], [7.714, 4.872, 3.318], [3.866, 2.29, 2.175], [2.535, 6.91, 9.051], [7.684, 5.024, 0.629], [5.435, 5.471, 6.734], [10.773, 7.098, 7.527], [10.316, 4.229, 0.759], [4.967, 3.645, 3.821], [8.542, 10.064, 5.283], [5.916, 1.008, 3.774], [9.283, 10.843, 2.79], [10.767, 1.191, 0.722], [3.031, 0.591, 0.535], [10.064, 9.603, 8.134]], "Ta": [[7.545, 6.436, 1.958], [9.579, 0.336, 6.891], [1.443, 10.098, 4.22], [7.982, 8.278, 4.94], [8.951, 0.315, 0.908], [7.207, 3.485, 10.036], [3.62, 7.731, 10.499], [1.312, 3.762, 5.057], [0.805, 4.625, 2.054], [4.525, 4.148, 1.7], [7.801, 0.497, 3.894], [5.412, 8.623, 2.67]]}}, "structure_relaxed_by_dft": {"cubic_cell_side_angstrom": 10.856, "positions_angstrom": {"Hf": [[8.633, 3.667, 1.884], [10.575, 2.654, 9.92], [0.196, 8.187, 1.086], [3.518, 9.399, 6.887], [2.594, 3.673, 9.501], [5.845, 5.177, 4.617], [2.847, 6.727, 3.259], [0.456, 6.84, 5.558], [5.209, 0.979, 1.35], [8.805, 8.707, 9.452], [1.727, 1.478, 1.65], [9.84, 5.451, 8.216], [3.297, 0.496, 9.402], [5.299, 3.379, 7.506], [4.156, 1.803, 4.419], [6.419, 10.747, 8.783], [1.02, 8.309, 8.651], [3.378, 6.153, 6.875], [8.806, 3.569, 4.995], [6.316, 6.825, 8.207]], "O": [[6.654, 2.184, 8.707], [7.162, 0.427, 1.673], [4.082, 9.332, 9.872], [1.605, 1.843, 9.43], [7.004, 3.922, 5.75], [10.686, 2.812, 5.627], [10.428, 7.505, 9.985], [3.727, 5.766, 4.863], [3.142, 10.246, 5.163], [6.339, 4.736, 8.945], [4.624, 7.788, 7.241], [7.852, 0.041, 7.44], [1.12, 6.496, 1.679], [6.843, 9.48, 3.658], [6.567, 7.9, 1.251], [6.82, 8.76, 8.9], [6.789, 7.066, 3.809], [1.526, 8.056, 4.188], [2.261, 0.792, 3.475], [8.899, 3.855, 9.186], [8.293, 6.682, 8.798], [9.213, 7.054, 1.865], [8.226, 2.315, 3.25], [9.62, 7.491, 4.703], [5.428, 5.646, 2.36], [0.218, 10.556, 5.502], [9.554, 5.062, 6.293], [1.68, 8.625, 10.649], [8.106, 10.705, 10.035], [2.858, 4.881, 2.325], [2.123, 10.034, 8.219], [4.248, 8.037, 4.023], [3.895, 4.472, 10.828], [1.586, 3.315, 0.64], [5.116, 6.833, 9.827], [6.033, 2.995, 0.834], [1.333, 3.042, 3.151], [5.342, 0.589, 10.318], [8.564, 1.533, 5.483], [10.049, 1.548, 8.195], [2.685, 2.717, 5.538], [4.594, 10.128, 2.172], [10.038, 4.237, 3.237], [0.598, 4.312, 9.04], [2.033, 7.879, 6.652], [9.465, 9.34, 0.524], [7.26, 7.638, 6.462], [3.757, 7.599, 1.548], [0.873, 9.732, 2.343], [4.659, 10.762, 7.774], [5.061, 2.054, 6.134], [4.025, 2.345, 8.887], [8.555, 2.281, 0.247], [1.499, 5.215, 6.377], [1.121, 5.52, 3.994], [3.52, 4.461, 7.893], [7.668, 4.85, 3.334], [3.813, 2.287, 2.16], [2.525, 6.869, 8.98], [7.623, 5.009, 0.634], [5.409, 5.474, 6.701], [10.705, 7.097, 7.467], [10.243, 4.202, 0.743], [4.952, 3.614, 3.798], [8.528, 10.031, 5.254], [5.868, 1.015, 3.713], [9.267, 10.802, 2.792], [10.725, 1.181, 0.7], [3.047, 0.59, 0.53], [10.067, 9.574, 8.13]], "Ta": [[7.505, 6.418, 1.957], [9.562, 0.361, 6.859], [1.446, 10.057, 4.183], [7.95, 8.253, 4.923], [8.912, 0.305, 0.893], [7.181, 3.449, 9.985], [3.594, 7.7, 10.441], [1.284, 3.74, 5.054], [0.782, 4.596, 2.048], [4.514, 4.118, 1.713], [7.767, 0.494, 3.872], [5.369, 8.575, 2.668]]}}, "run_times": ["melt and quench on the learned potential PET-MAD-S 1.6 (with VASP's single points, to correct its pressure), 3 runs (102 atoms): 7,140 to 12,522 s each on 4 vCPUs (AMD EPYC).", "r²SCAN+rVV10 relaxation in VASP, 6 runs (102 atoms): 361 to 688 s each on 16 vCPUs (AMD EPYC, Intel Xeon).", "r²SCAN response to a field in VASP, 4 runs (102 atoms): 1,152 to 4,706 s each on 16 vCPUs (AMD EPYC, Intel Xeon).", "r²SCAN+rVV10 force constants in VASP, 4 runs (102 atoms): 491 to 785 s each on 16 vCPUs (AMD EPYC, Intel Xeon).", "r²SCAN+rVV10 elastic constants in VASP, 6 runs (102 atoms): 1,075 to 1,514 s each on 16 vCPUs (AMD EPYC, Intel Xeon).", "HSE06 levels in VASP, 4 runs (102 atoms): 180 to 518 s each on 16 vCPUs (AMD EPYC, Intel Xeon).", "r²SCAN optical spectrum in VASP, 4 runs (102 atoms): 458 to 1,130 s each on 16 vCPUs (AMD EPYC, Intel Xeon).", "melt and quench on the learned potential PET-MAD-S 1.6, 3 runs (102 atoms): 5,418 to 5,987 s each on 4 vCPUs (Intel Xeon)."]}